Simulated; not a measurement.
{"formula": "C12H20Cl8N2Ni3O2", "space_group": "P-1", "property": "refractive index and optical absorption", "method": {"name": "r²SCAN+rVV10 by independent particles, moved to HSE06's gap, without excitons, local fields, phonons or spin–orbit coupling", "program": "dft", "known_error": "We have no test on magnets, and in our tests on 54 other crystals with direct gaps over 1.2 eV, it missed the refractive index measured below the gap by 3% on average."}, "notes": ["In a magnet one shift for all transitions is crude, and those within an ion's own shell, which colour many such crystals, are missing. Local fields would lower the index and the absorption most for light polarised perpendicular to its chains.", "The onsets share the error of HSE06's gap. In our tests on 44 magnetic insulators of 3d metals, HSE06 missed the measured gap, mostly an edge of absorption, by 0.7 eV on average, and was usually too wide.", "The remaining notes are on the crystal's structure and ground state.", "Without a U, the gap in r²SCAN+rVV10 of a compound with moments on an open d shell can be several times too narrow.", "r²SCAN+rVV10 can choose the wrong magnetic order, or give one to a crystal that really has none."], "values": {"refractive_index_at_long_wavelengths": 1.73, "electronic_permittivity": 3.01, "refractive_index_at_589_nm": 1.77, "refractive_index_at_589_nm_by_polarisation": {"at 5° from b": 1.68, "at 28° from c": 1.8, "at 29° from a": 1.82}, "birefringence_at_long_wavelengths": 0.133, "birefringence_at_589_nm": 0.143, "abbe_number": 33, "onset_of_direct_absorption_at_1_per_μm_eV": 4.42, "onset_above_band_gap_eV": 0.25, "onset_of_direct_absorption_at_10_per_μm_eV": 5.06, "direct_absorption_at_589_nm_per_μm": 0, "efficiency_of_an_ideal_solar_cell_0.5_μm_thick_by_direct_absorption_percent": 0.0}, "structure": {"cell": {"a": 7.533, "b": 8.318, "c": 9.391, "alpha": 85.69, "beta": 83.35, "gamma": 69.54}, "sites": [["N", "2i", 0.0603, 0.2892, 0.3056], ["H", "2i", 0.0513, 0.288, 0.1972], ["H", "2i", 0.0882, 0.2765, 0.7064], ["H", "2i", 0.2207, 0.6639, 0.3888], ["H", "2i", 0.2293, 0.6565, 0.6603], ["H", "2i", 0.2663, 0.3522, 0.9691], ["H", "2i", 0.3503, 0.2294, 0.2713], ["H", "2i", 0.353, 0.1543, 0.9559], ["H", "2i", 0.4635, 0.121, 0.6389], ["H", "2i", 0.4436, 0.3341, 0.5945], ["H", "2i", 0.4473, 0.8249, 0.5348], ["Ni", "1a", 0, 0, 0], ["Ni", "2i", 0.3804, 0.7162, 1.0028], ["C", "2i", 0.0819, 0.2805, 0.5913], ["C", "2i", 0.0929, 0.686, 0.4614], ["C", "2i", 0.1011, 0.6816, 0.6077], ["C", "2i", 0.2314, 0.2541, 0.3529], ["C", "2i", 0.2484, 0.2506, 0.4984], ["C", "2i", 0.438, 0.2176, 0.5511], ["O", "2i", 0.3611, 0.2499, 0.0057], ["Cl", "2i", 0.0712, 0.6878, 0.0058], ["Cl", "2i", 0.2263, 0.9282, 0.1737], ["Cl", "2i", 0.2743, 0.9505, 0.8292], ["Cl", "2i", 0.485, 0.4907, 0.1775]], "relaxed_in": "r²SCAN+rVV10", "starting_structure": "a measured one from the Crystallography Open Database"}, "ground_state": {"method": "r²SCAN+rVV10", "program": "dft", "energy_above_hull_meV_per_atom": 107, "magnetic_order": "antiferromagnetic"}, "notes_on_the_results": {"notes": ["Every transition is moved up by 1.71 eV, which makes the least direct gap 4.17 eV, as in HSE06. That is also its band gap, to within 0.02 eV.", "The transition across r²SCAN+rVV10's least direct gap is forbidden or nearly so: its Kane energy 2|p|²/m is under 0.01 eV. The first transition at that point whose mean Kane energy is 1 eV or more lies 1.64 eV higher.", "Some polarisation reaches 1 per μm at 4.40 eV, and at 4.55 eV all of them do, a spread of 0.16 eV. The first polarisation lies at 16° from b and the last along c, 87° apart.", "Up to 11 eV, the mean ε₂, smoothed by 0.1 eV, has peaks of 2.6 at 5.9 eV, 3.3 at 7.1 eV and 1.6 at 8.3 eV."]}, "run_times": {"this_property": ["HSE06 single point with band energies (94 atoms, 6 k-points, bands at 6 k-points, spin-polarised): 2.1 min on 32 vCPUs (AMD EPYC).", "r²SCAN+rVV10 single point with independent-particle optics (94 atoms, 40 k-points, 278 empty bands, k·p interpolation between the k-points, spin-polarised): 96 min on 32 vCPUs (AMD EPYC).", "r²SCAN+rVV10 single point with independent-particle optics (94 atoms, 40 k-points, 1 k-point for the optics, 156 empty bands, spin-polarised): 7.5 min on 16 vCPUs (AMD EPYC).", "Together these used 55 vCPU-hours."]}}